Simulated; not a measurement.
{"formula": "BaZn2Si2O7", "space_group": "Cmcm", "property": "core-level shift in X-ray photoemission", "of": {"line": "Ba 3d", "reference": "barium, in space group 229"}, "method": {"name": "r²SCAN without spin–orbit coupling, with a core electron taken out of one atom in a supercell of 96 atoms, and the valence electrons relaxed (ΔSCF). Our own script subtracts the reference crystal's result", "program": "VASP 6.6.1, with our DFT code and pydefect 0.10.1 for a charged supercell's images", "known_error": "In our tests on 16 lines of oxides with a gap, 11 shifts were 0.4 to 1.5 eV above the measured ones, by 1.1 on average, and the others, which were Ti's and those of the narrow-gap Bi₂O₂Se, were up to 0.8 below them."}, "notes": ["The hole leaves the supercell charged. The screening part includes a correction of +0.63 eV for its periodic images, with the electrons' permittivity of 2.8 to 3.0 that our DFT code gives in r²SCAN.", "Counted from the valence band's top, as the known error's measurements of such crystals are too, a shift tells as much of that top as of the atom's charge. Counted from the Fermi level, as most spectra are, the line would lie higher by up to that top's real distance from the conduction band. The top is r²SCAN's, whose error differs between kinds of state, so a small shift between two crystals with unlike tops may be the functional's.", "A positive shift is a higher binding energy than the reference's. The initial-state part is from the level's depth in the ground state, and the screening part is positive where the hole is screened less well than in the reference. Satellites, vibrations and surfaces are left out.", "The level's depth is from the crystal's own cell, and the screening part from two runs of the supercell with the same settings, with the hole and without. There the hole's atom is a species of its own, and the others may have softer PAW files.", "The reference was calculated at its measured structure.", "The remaining notes are on the crystal's structure and ground state.", "The gap in r²SCAN is typically 20 to 30% too narrow, by our tests."], "values": {"binding_energy_from_the_valence_band_top_eV": 778.58, "binding_energy_shift_eV": -1.92, "initial_state_part_eV": -4.33, "screening_part_eV": 2.41, "counted_from": "the valence band's top", "reference_counted_from": "the Fermi level"}, "structure": {"cell": {"a": 12.96, "b": 7.838, "c": 6.625}, "sites": [["Ba", "4c", 0, 0.2335, 0.25], ["Zn", "8e", 0.2747, 0, 0], ["Si", "8g", 0.1187, 0.7962, 0.25], ["O", "4c", 0, 0.881, 0.25], ["O", "8g", 0.1929, 0.9663, 0.25], ["O", "16h", 0.1317, 0.3104, 0.5445]], "relaxed_in": "r²SCAN", "starting_structure": "a calculated one from the Materials Project"}, "ground_state": {"method": "r²SCAN", "program": "our DFT code", "energy_above_hull_meV_per_atom": 0, "magnetic_order": "none"}, "notes_on_the_results": {"notes": ["The remaining notes are on the crystal's structure and ground state.", "The crystal's relaxation began in space group Cmc2_1 with 24 atoms in the primitive cell, and ended within 0.03 Å of the higher symmetry of space group Cmcm."]}, "run_times": {"this_property": ["Our DFT code, r²SCAN DFPT permittivity and Born charges with their ground state (24 atoms, 36 k-points, further k-points of its own for the field's response): 21 s on 16 vCPUs (AMD EPYC).", "pydefect, image-charge correction: 2 s on 4 vCPUs (AMD EPYC).", "Its runs, timed or not, include those on its reference."]}}